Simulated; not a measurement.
{"series": "on several surfaces: first MoO₂Cl₂ binds at X–H and loses Cl as HCl; and in this step the grafted group loses Cl as HCl to another X–H", "what_changes": "the surface", "about": "These values are gathered from the members' own records, and the series may have further members that aren't given here. A pair of members is compared in the methods that have both. The methods disagree on it if two put it in opposite orders, each by more than any stated margin, and it's otherwise too close to tell if one is within that margin. Signs are counted likewise. A percentage is null where the mean size is within the margin. Agreement between methods doesn't show that they're right.", "quantities": [{"quantity": "the barrier from the lowest earlier minimum on the surface to the saddle, in eV"}, {"quantity": "the largest rise on the whole way from the reactants to the products, any desorption included, in eV", "methods_and_checks": [{"for": ["Si(100)-(2×1), with one OH and one H on each dimer, and every OH on the same side of the row"], "about": "Plane-wave PAW DFT on slabs in the DFT code, with no zero-point terms. A learned potential proposed the structures, r²SCAN+rVV10 converged them, and any other method is a single point on those. This sort of step missed our check against measurements. Against 4 measured apparent activation energies, of silanes with silica's OH and of water with Al–CH₃, with zero-point terms added, r²SCAN+rVV10 was off by 0.27 eV on average (31% of their mean size), and too low in 2. On the same structures the error was 0.26 eV (30%) in HSE06-D3(BJ), 0.28 eV (33%) in rev-vdW-DF2, 0.48 eV (56%) in RPBE. Of 5 differences over 0.3 eV between those cases, r²SCAN+rVV10 had the right sign in 3, and was off by 0.45 eV (55%) on average. One reference was measured in supercritical CO₂, and one is our slope through two measured rates. No barrier of a metal precursor, or on a nitride, was checked. As a rough test of energies, one molecule's ligand exchanges in r²SCAN+rVV10 released this share of a whole cycle's measured heat, which includes the film's condensation: 72% for Al₂O₃. RPBE has no dispersion term, so can put a state that dispersion binds, as it does a large adsorbed molecule, far too high. The methods' agreement is therefore also counted without it. A value “on a cluster” is a hybrid's on the slab, corrected to the named method on a cluster that is cut from it, and so isn't independent of that hybrid's."}, {"for": ["amorphous InGaZnO₄ with 6.9 OH per nm²", "hydroxylated monoclinic HfO₂(-111), with 2.3 terminal OH and 2.3 bridging OH per nm²", "hydroxylated monoclinic HfO₂(001), with 7.6 bridging OH per nm²"], "about": "Plane-wave PAW DFT on slabs in the DFT code, with no zero-point terms. A learned potential proposed the structures, r²SCAN+rVV10 converged them, and any other method is a single point on those. This sort of step missed our check against measurements. Against 4 measured apparent activation energies, of silanes with silica's OH and of water with Al–CH₃, with zero-point terms added, r²SCAN+rVV10 was off by 0.27 eV on average (31% of their mean size), and too low in 2. On the same structures the error was 0.26 eV (30%) in HSE06-D3(BJ), 0.28 eV (33%) in rev-vdW-DF2, 0.48 eV (56%) in RPBE. Of 5 differences over 0.3 eV between those cases, r²SCAN+rVV10 had the right sign in 3, and was off by 0.45 eV (55%) on average. One reference was measured in supercritical CO₂, and one is our slope through two measured rates. No barrier of a metal precursor, or on a nitride, was checked. As a rough test of energies, one molecule's ligand exchanges in r²SCAN+rVV10 released this share of a whole cycle's measured heat, which includes the film's condensation: 72% for Al₂O₃. RPBE has no dispersion term, so can put a state that dispersion binds, as it does a large adsorbed molecule, far too high. The methods' agreement is therefore also counted without it."}], "members": [{"member": "Si(100)-(2×1), with one OH and one H on each dimer, and every OH on the same side of the row", "r²SCAN+rVV10": 0.85, "CCSD(T) on a cluster": 0.92, "HSE06-D3(BJ)": 0.91, "rev-vdW-DF2": 0.85, "RPBE": 1.16, "ωB97M-V": 0.94}, {"member": "amorphous InGaZnO₄ with 6.9 OH per nm²", "note": "It lies at whichever site of one amorphous patch its own search chose, so a difference from another member can be that of their sites.", "r²SCAN+rVV10": 1.03, "HSE06-D3(BJ)": 0.95, "rev-vdW-DF2": 0.82, "RPBE": 0.34, "ωB97M-V": 0.99}, {"member": "hydroxylated monoclinic HfO₂(-111), with 2.3 terminal OH and 2.3 bridging OH per nm²", "note": "Its own record lists a doubt. Its largest rise ends at a product far above its lowest.", "r²SCAN+rVV10": 2.47, "HSE06-D3(BJ)": 2.21, "rev-vdW-DF2": 2.21, "RPBE": 1.45, "ωB97M-V": 2.52}, {"member": "hydroxylated monoclinic HfO₂(001), with 7.6 bridging OH per nm²", "note": "Its own record lists a doubt.", "r²SCAN+rVV10": 1.75, "HSE06-D3(BJ)": 1.73, "rev-vdW-DF2": 1.57, "RPBE": 0.95, "ωB97M-V": 1.83}], "agreement": {"margin": 0.03, "all methods but CCSD(T) on a cluster and RPBE": {"on_each_member's_sign": {"agree": 4, "disagree": 0}, "on_each_pair's_order": {"agree": 5, "disagree": 0, "too_close_to_tell": 1}}, "all methods": {"on_each_member's_sign": {"agree": 4, "disagree": 0}, "on_each_pair's_order": {"agree": 4, "disagree": 2}}, "HSE06-D3(BJ) against r²SCAN+rVV10": {"on_each_member's_sign": {"agree": 4, "disagree": 0}, "on_each_pair's_order": {"agree": 6, "disagree": 0}, "mean_difference": -0.075, "mean_absolute_difference_as_percent_of_the_mean_size": 6.9, "mean_absolute_difference_in_changes_between_members_as_percent_of_their_mean_size": 18.3}, "rev-vdW-DF2 against r²SCAN+rVV10": {"on_each_member's_sign": {"agree": 4, "disagree": 0}, "on_each_pair's_order": {"agree": 5, "disagree": 0, "too_close_to_tell": 1}, "mean_difference": -0.163, "mean_absolute_difference_as_percent_of_the_mean_size": 10.7, "mean_absolute_difference_in_changes_between_members_as_percent_of_their_mean_size": 14.5}, "ωB97M-V against r²SCAN+rVV10": {"on_each_member's_sign": {"agree": 4, "disagree": 0}, "on_each_pair's_order": {"agree": 6, "disagree": 0}, "mean_difference": 0.045, "mean_absolute_difference_as_percent_of_the_mean_size": 4.3, "mean_absolute_difference_in_changes_between_members_as_percent_of_their_mean_size": 7.5}, "RPBE against r²SCAN+rVV10": {"on_each_member's_sign": {"agree": 4, "disagree": 0}, "on_each_pair's_order": {"agree": 4, "disagree": 2}, "mean_difference": -0.55, "mean_absolute_difference_as_percent_of_the_mean_size": 46.2, "mean_absolute_difference_in_changes_between_members_as_percent_of_their_mean_size": 73.5}}}, {"quantity": "the reaction energy, in eV", "methods_and_checks": [{"for": ["Si(100)-(2×1), with one OH and one H on each dimer, and every OH on the same side of the row"], "about": "Plane-wave PAW DFT on slabs in the DFT code, with no zero-point terms. A learned potential proposed the structures, r²SCAN+rVV10 converged them, and any other method is a single point on those. This sort of step missed our check against measurements. Against 4 measured apparent activation energies, of silanes with silica's OH and of water with Al–CH₃, with zero-point terms added, r²SCAN+rVV10 was off by 0.27 eV on average (31% of their mean size), and too low in 2. On the same structures the error was 0.26 eV (30%) in HSE06-D3(BJ), 0.28 eV (33%) in rev-vdW-DF2, 0.48 eV (56%) in RPBE. Of 5 differences over 0.3 eV between those cases, r²SCAN+rVV10 had the right sign in 3, and was off by 0.45 eV (55%) on average. One reference was measured in supercritical CO₂, and one is our slope through two measured rates. No barrier of a metal precursor, or on a nitride, was checked. As a rough test of energies, one molecule's ligand exchanges in r²SCAN+rVV10 released this share of a whole cycle's measured heat, which includes the film's condensation: 72% for Al₂O₃. RPBE has no dispersion term, so can put a state that dispersion binds, as it does a large adsorbed molecule, far too high. The methods' agreement is therefore also counted without it. A value “on a cluster” is a hybrid's on the slab, corrected to the named method on a cluster that is cut from it, and so isn't independent of that hybrid's."}, {"for": ["amorphous InGaZnO₄ with 6.9 OH per nm²", "hydroxylated monoclinic HfO₂(-111), with 2.3 terminal OH and 2.3 bridging OH per nm²", "hydroxylated monoclinic HfO₂(001), with 7.6 bridging OH per nm²"], "about": "Plane-wave PAW DFT on slabs in the DFT code, with no zero-point terms. A learned potential proposed the structures, r²SCAN+rVV10 converged them, and any other method is a single point on those. This sort of step missed our check against measurements. Against 4 measured apparent activation energies, of silanes with silica's OH and of water with Al–CH₃, with zero-point terms added, r²SCAN+rVV10 was off by 0.27 eV on average (31% of their mean size), and too low in 2. On the same structures the error was 0.26 eV (30%) in HSE06-D3(BJ), 0.28 eV (33%) in rev-vdW-DF2, 0.48 eV (56%) in RPBE. Of 5 differences over 0.3 eV between those cases, r²SCAN+rVV10 had the right sign in 3, and was off by 0.45 eV (55%) on average. One reference was measured in supercritical CO₂, and one is our slope through two measured rates. No barrier of a metal precursor, or on a nitride, was checked. As a rough test of energies, one molecule's ligand exchanges in r²SCAN+rVV10 released this share of a whole cycle's measured heat, which includes the film's condensation: 72% for Al₂O₃. RPBE has no dispersion term, so can put a state that dispersion binds, as it does a large adsorbed molecule, far too high. The methods' agreement is therefore also counted without it."}], "members": [{"member": "Si(100)-(2×1), with one OH and one H on each dimer, and every OH on the same side of the row", "r²SCAN+rVV10": 0.77, "HSE06-D3(BJ)": 0.76, "rev-vdW-DF2": 0.72, "RPBE": 0.56, "ωB97M-V": 0.71}, {"member": "amorphous InGaZnO₄ with 6.9 OH per nm²", "note": "It lies at whichever site of one amorphous patch its own search chose, so a difference from another member can be that of their sites.", "r²SCAN+rVV10": 1.03, "HSE06-D3(BJ)": 0.95, "rev-vdW-DF2": 0.82, "RPBE": 0.19, "ωB97M-V": 0.99}, {"member": "hydroxylated monoclinic HfO₂(-111), with 2.3 terminal OH and 2.3 bridging OH per nm²", "note": "Its own record lists a doubt. Its largest rise ends at a product far above its lowest.", "r²SCAN+rVV10": 1.7, "HSE06-D3(BJ)": 1.63, "rev-vdW-DF2": 1.49, "RPBE": 0.91, "ωB97M-V": 1.58}, {"member": "hydroxylated monoclinic HfO₂(001), with 7.6 bridging OH per nm²", "note": "Its own record lists a doubt.", "r²SCAN+rVV10": 1.33, "HSE06-D3(BJ)": 1.28, "rev-vdW-DF2": 1.19, "RPBE": 0.68, "ωB97M-V": 1.4}], "agreement": {"margin": 0.03, "all methods but RPBE": {"on_each_member's_sign": {"agree": 4, "disagree": 0}, "on_each_pair's_order": {"agree": 6, "disagree": 0}}, "all methods": {"on_each_member's_sign": {"agree": 4, "disagree": 0}, "on_each_pair's_order": {"agree": 5, "disagree": 1}}, "HSE06-D3(BJ) against r²SCAN+rVV10": {"on_each_member's_sign": {"agree": 4, "disagree": 0}, "on_each_pair's_order": {"agree": 6, "disagree": 0}, "mean_difference": -0.0525, "mean_absolute_difference_as_percent_of_the_mean_size": 4.3, "mean_absolute_difference_in_changes_between_members_as_percent_of_their_mean_size": 7.4}, "rev-vdW-DF2 against r²SCAN+rVV10": {"on_each_member's_sign": {"agree": 4, "disagree": 0}, "on_each_pair's_order": {"agree": 6, "disagree": 0}, "mean_difference": -0.153, "mean_absolute_difference_as_percent_of_the_mean_size": 12.6, "mean_absolute_difference_in_changes_between_members_as_percent_of_their_mean_size": 17.8}, "ωB97M-V against r²SCAN+rVV10": {"on_each_member's_sign": {"agree": 4, "disagree": 0}, "on_each_pair's_order": {"agree": 6, "disagree": 0}, "mean_difference": -0.0375, "mean_absolute_difference_as_percent_of_the_mean_size": 6.0, "mean_absolute_difference_in_changes_between_members_as_percent_of_their_mean_size": 19.1}, "RPBE against r²SCAN+rVV10": {"on_each_member's_sign": {"agree": 4, "disagree": 0}, "on_each_pair's_order": {"agree": 5, "disagree": 1}, "mean_difference": -0.623, "mean_absolute_difference_as_percent_of_the_mean_size": 51.6, "mean_absolute_difference_in_changes_between_members_as_percent_of_their_mean_size": 65.7}}}]}